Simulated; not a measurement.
{"formula": "SnTe2", "space_group": "I4/mmm", "property": "Mössbauer parameters", "of": {"nucleus": "119Sn"}, "method": {"name": "r²SCAN+rVV10", "program": "dft", "known_error": "In our tests its isomer shifts missed 27 measured ones by 0.12 mm/s on average, and its splittings were typically a quarter off, and too large for tin(II)."}, "notes": ["The parameters are for atoms at rest. Velocities are for the γ ray of 23.87 keV. The splitting has the sign of eQVzz, for the excited level's tabulated quadrupole moment Q of −132 mb (Stone, IAEA, INDC(NDS)-0833, 2021).", "The isomer shift is against CaSnO₃ or SnO₂, from the density at the nucleus by a straight line that is fitted to the measured shifts of 27 sites. How well it ranks similar crystals hasn't been tested.", "Spin–orbit coupling is left out, which can move the gradients at and beside Sn and Te. In our tests it moved some heavy elements' by next to nothing, and Bi's in Bi₂Se₃ by over half."], "values": {"sites": {"Sn": {"isomer_shift_mm_per_s": 3.34, "quadrupole_splitting_mm_per_s": 0.21, "Vzz_1e21_V_per_m2": -2.53, "asymmetry": 0, "Vzz_axis": "along c (towards a neighbouring Te)"}}}, "structure": {"cell": {"a": 4.364, "c": 19.792}, "sites": [["Sn", "4e", 0, 0, 0.1633], ["Te", "4c", 0, 0.5, 0], ["Te", "4e", 0, 0, 0.3139]], "relaxed_in": "r²SCAN+rVV10", "starting_structure": "a calculated one from the Alexandria database"}, "ground_state": {"method": "r²SCAN+rVV10", "program": "dft", "energy_above_hull_meV_per_atom": 79, "magnetic_order": "none"}, "notes_on_the_results": {"notes": ["By Löwdin's projections, Sn's valence shell holds 1.85 s and 1.98 p electrons, of which the p orbital along the axis of Vzz holds 0.68 electrons, and the two across it 0.65 each on average. These counts move charge from anions to cations, so they compare only between sites with like neighbours, and to about 0.03 electron. In our tests an imbalance of under 0.2 electron followed the gradient poorly. In a few test crystals an s electron was worth about +3.6 mm/s of shift, and a p electron −0.4.", "The remaining notes are on the crystal's structure and ground state.", "Another structure of this formula, one built by analogy with a form of SnS₂, in space group P6_3mc, lies 36 meV per atom below the crystal."]}, "run_times": {"this_property": ["r²SCAN+rVV10 single point with electric field gradients (6 atoms, 2,352 k-points): 15 s on 16 vCPUs (AMD EPYC).", "r²SCAN+rVV10 single point with electric field gradients (6 atoms, 1,125 k-points): 23 s on 4 vCPUs (AMD EPYC).", "r²SCAN+rVV10 single point (6 atoms, 512 k-points): 22 s on 4 vCPUs (AMD EPYC).", "Together these used 7.0 vCPU-minutes."]}}